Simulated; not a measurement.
{"formula": "Cs2PaOCl5", "space_group": "I4mm", "property": "spin–orbit splittings at the band edges", "method": {"name": "r²SCAN with spin–orbit coupling", "program": "dft", "known_error": "In our tests on 11 semiconductors with no atom heavier than tellurium, r²SCAN's split-off energies were typically 5% under the measured ones (in Carrier and Wei, arXiv:cond-mat/0403409), while its gaps are usually too narrow, and its spin splittings have had only one test against measurement (Sakano et al., arXiv:1205.3005)."}, "notes": ["The bands, and so the gap, were made self-consistent with spin–orbit coupling, with no atom moved.", "Coordinates of k are in the reciprocal axes of the conventional cell.", "The remaining notes are on the crystal's structure and ground state.", "Few compounds of Pa have been made, so a missing competing phase is likelier than usual.", "Where empty 5f levels set the gap, that in r²SCAN+rVV10 can be far narrower than a hybrid functional's, and we haven't tested it against measurement.", "With spin–orbit coupling a gap in r²SCAN+rVV10 is usually too narrow, so it needn't be nearer the real one than the gap without."], "values": {"r²SCAN_gap_without_the_coupling_eV": 3.64, "r²SCAN_gap_with_the_coupling_eV": 3.37, "valence_top_at": "near k = (0.75, 0.25, 0)", "conduction_bottom_at": "near k = (0.33, 0.33, 0)", "valence_spin_splitting_meV": 75, "conduction_spin_splitting_meV": 9, "conduction_spin_splitting_coefficient_α_eV_Å": "under 0.05"}, "structure": {"cell": {"a": 7.424, "c": 10.207}, "sites": [["Cs", "4b", 0, 0.5, 0], ["Pa", "2a", 0, 0, 0.237], ["O", "2a", 0, 0, 0.0567], ["Cl", "2a", 0, 0, 0.4943], ["Cl", "8c", 0.2528, 0.2528, 0.2513]], "relaxed_in": "r²SCAN+rVV10", "starting_structure": "a calculated one from the Alexandria database"}, "ground_state": {"method": "r²SCAN+rVV10", "program": "dft", "energy_above_hull_meV_per_atom": 11, "magnetic_order": "none"}, "notes_on_the_results": {"notes": ["Without the coupling, neither edge is a threefold level that lies clear of the other bands, so no split-off energy is given.", "Spins at the valence edge: the band's two branches lie 75 meV apart. The edge is a valley away from the k-points at which time reversal makes them meet, so it has no linear coefficient. Of such points the band comes nearest to the edge at the zone-boundary point k = (0, 0, 1), 35 meV lower, near which its branches part by 2αk, with α of 0.18 eV Å across [0 0 1] and next to nothing along it.", "Spins at the conduction edge: the band's two branches lie 9.0 meV apart. The edge lies 0.200 Å⁻¹ from the zone-boundary point k = (0.5, 0.5, 0), where time reversal makes them meet, and 3.6 meV lower than the band there. Near that point they have no splitting that is linear in k, or one with a coefficient under 0.05 eV Å. The fit gives about 0.027, which is too small to be resolved here."]}, "run_times": {"this_property": ["r²SCAN single point, 2 runs (9 atoms): 5 s (45 k-points) and 10 s (5×5×5 k-mesh) on 4 vCPUs.", "r²SCAN single point with band energies, 2 runs (9 atoms, 45 k-points): 18 s (bands at 17 k-points) and 20 s (bands at 38 k-points) on 4 vCPUs (Intel Xeon).", "r²SCAN+SOC single point with band energies (9 atoms, 45 k-points, with a search for the band edges over many further k-points): 12 s on 16 vCPUs (AMD EPYC).", "Together these used 6.7 vCPU-minutes."]}}